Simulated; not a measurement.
{"series": "SiFCH3* → SiCH3* + F*, on the clean faces of conductors", "what_changes": "the face", "about": "These values are gathered from the members' own records, and the series may have further members that aren't given here. A pair of members is compared in the methods that have both. The methods disagree on it if two put it in opposite orders, each by more than any stated margin, and it's otherwise too close to tell if one is within that margin. Signs are counted likewise. A percentage is null where the mean size is within the margin. Agreement between methods doesn't show that they're right.", "quantities": [{"quantity": "the reaction's energy, in eV", "methods_and_checks": ["Plane-wave PAW DFT. rev-vdW-DF2 made the structures and vibrations, from starts that learned potentials proposed, and r²SCAN+rVV10, optB88-vdW and RPBE are single points on those structures. optB88-vdW is close kin to rev-vdW-DF2, so their agreement shows little, and RPBE has no dispersion, so it binds large fragments too weakly. A star marks what is adsorbed. Each fragment is alone in its cell on a clean face, where a film that grows is crowded and rough. Energies are electronic, with no zero-point energy unless they say so. Against 9 binding energies of H, O and small molecules on Ru, Rh and Ir, derived from measurements, the mean absolute error was 0.33 eV (29% of the mean size) in rev-vdW-DF2, 0.49 (43%) in r²SCAN+rVV10, 0.33 (29%) in optB88-vdW and 0.29 (25%) in RPBE. In rev-vdW-DF2, all of them were too strong. RPBE's error is mostly that of NH₃ and two alkanes, which it binds too weakly or not at all. In rev-vdW-DF2, 7 differences between them of over 0.2 eV (0.61 on average) were 25% off, and 100% had the right sign. So rev-vdW-DF2 missed our pass mark (0.2 eV and 25%, with differences under 50% off and 85% right in sign). Trends between faces are barely tested. No measured case had a halogen, a precursor or a large ligand, or was on Mo or a compound."], "members": [{"member": "C49-TiSi₂(021)", "rev-vdW-DF2": -0.23, "r²SCAN+rVV10": -0.22, "optB88-vdW": -0.14, "RPBE": -0.11}, {"member": "C54-TiSi₂(111)", "rev-vdW-DF2": 0.27, "r²SCAN+rVV10": 0.39, "optB88-vdW": 0.34, "RPBE": 0.23}, {"member": "CoSi(100)", "rev-vdW-DF2": 0.27, "r²SCAN+rVV10": 0.14, "optB88-vdW": 0.36, "RPBE": 0.33}, {"member": "CoSi₂(110)", "rev-vdW-DF2": -0.19, "r²SCAN+rVV10": -0.34, "optB88-vdW": -0.07, "RPBE": -0.23}, {"member": "CoSi₂(111)", "rev-vdW-DF2": 0.16, "r²SCAN+rVV10": 0.0, "optB88-vdW": 0.28, "RPBE": 0.01}, {"member": "CsCl-type RuSi(110)", "rev-vdW-DF2": 0.71, "r²SCAN+rVV10": 0.75, "optB88-vdW": 0.64, "RPBE": 0.64}, {"member": "HfSi(210)", "rev-vdW-DF2": 0.09, "r²SCAN+rVV10": 0.13, "optB88-vdW": 0.12, "RPBE": 0.05}, {"member": "Ir(111)", "rev-vdW-DF2": 1.05, "r²SCAN+rVV10": 1.02, "optB88-vdW": 1.1, "RPBE": 1.05}, {"member": "IrSi(011)", "rev-vdW-DF2": 0.04, "r²SCAN+rVV10": 0.06, "optB88-vdW": 0.08, "RPBE": -0.14}, {"member": "MnP-type RhSi(011)", "rev-vdW-DF2": 0.01, "r²SCAN+rVV10": 0.02, "optB88-vdW": 0.03, "RPBE": -0.21}, {"member": "Mo(110)", "rev-vdW-DF2": -0.54, "r²SCAN+rVV10": -0.66, "optB88-vdW": -0.58, "RPBE": -0.55}, {"member": "Mo₃Si(110)", "rev-vdW-DF2": -0.06, "r²SCAN+rVV10": -0.07, "optB88-vdW": -0.01, "RPBE": -0.11}, {"member": "Mo₅Si₃(110)", "rev-vdW-DF2": 0.29, "r²SCAN+rVV10": 0.26, "optB88-vdW": 0.34, "RPBE": 0.27}, {"member": "NbSi₂(10-12)", "rev-vdW-DF2": -0.42, "r²SCAN+rVV10": -0.5, "optB88-vdW": -0.32, "RPBE": -0.28}, {"member": "NiSi(010)", "rev-vdW-DF2": -0.38, "r²SCAN+rVV10": -0.41, "optB88-vdW": -0.31, "RPBE": -0.37}, {"member": "NiSi(111)", "rev-vdW-DF2": -0.84, "r²SCAN+rVV10": -1.06, "optB88-vdW": -0.73, "RPBE": -0.75}, {"member": "NiSi₂(111)", "rev-vdW-DF2": -0.24, "r²SCAN+rVV10": -0.32, "optB88-vdW": -0.22, "RPBE": -0.32}, {"member": "Pt(111)", "rev-vdW-DF2": 1.54, "r²SCAN+rVV10": 1.49, "optB88-vdW": 1.61, "RPBE": 1.55}, {"member": "PtSi(011)", "rev-vdW-DF2": -0.48, "r²SCAN+rVV10": -0.49, "optB88-vdW": -0.44, "RPBE": -0.28}, {"member": "Ru(0001)", "rev-vdW-DF2": 0.48, "r²SCAN+rVV10": 0.43, "optB88-vdW": 0.52, "RPBE": 0.57}, {"member": "TaSi₂(10-12)", "rev-vdW-DF2": -0.34, "r²SCAN+rVV10": -0.3, "optB88-vdW": -0.25, "RPBE": -0.29}, {"member": "Ti₅Si₃(0001)", "note": "SiFCH3* has no spin in r²SCAN+rVV10, which would make the slab a stronger magnet. Its energy includes rev-vdW-DF2's change with spin less the clean slab's, of -0.01 eV. SiFCH3* had the program's warning on its electronic state: unconfirmed state. SiCH3* has no spin in r²SCAN+rVV10, which would make the slab a stronger magnet. Its energy includes rev-vdW-DF2's change with spin less the clean slab's, of -0.01 eV. SiCH3* had the program's warning on its electronic state: unconfirmed state. F* has no spin in r²SCAN+rVV10, which would make the slab a stronger magnet. Its energy includes rev-vdW-DF2's change with spin less the clean slab's, of -0.04 eV. F* had the program's warning on its electronic state: changed order, unconfirmed state.", "rev-vdW-DF2": -0.92, "r²SCAN+rVV10": -0.96, "optB88-vdW": -0.88, "RPBE": -0.73}, {"member": "W(110)", "rev-vdW-DF2": -0.49, "r²SCAN+rVV10": -0.58, "optB88-vdW": -0.47, "RPBE": -0.48}, {"member": "ZrSi₂(021)", "rev-vdW-DF2": -0.32, "r²SCAN+rVV10": -0.32, "optB88-vdW": -0.23, "RPBE": -0.24}, {"member": "hexagonal MoSi₂(10-11)", "rev-vdW-DF2": -0.13, "r²SCAN+rVV10": -0.16, "optB88-vdW": -0.05, "RPBE": -0.15}, {"member": "tetragonal MoSi₂(110)", "rev-vdW-DF2": 0.07, "r²SCAN+rVV10": 0.01, "optB88-vdW": 0.08, "RPBE": 0.06}, {"member": "tetragonal MoSi₂(112)", "note": "SiCH3* moves distant atoms of the slab by up to 0.42 Å, so its energy may include a change of the face itself.", "rev-vdW-DF2": -0.31, "r²SCAN+rVV10": -0.38, "optB88-vdW": -0.22, "RPBE": -0.38}, {"member": "tetragonal WSi₂(112)", "rev-vdW-DF2": -0.29, "r²SCAN+rVV10": -0.34, "optB88-vdW": -0.27, "RPBE": -0.37}, {"member": "δ-Ni₂Si(100)", "rev-vdW-DF2": 0.35, "r²SCAN+rVV10": 0.42, "optB88-vdW": 0.29, "RPBE": 0.19}], "agreement": {"margin": 0.05, "all methods but RPBE": {"on_each_member's_sign": {"agree": 23, "disagree": 0, "too_close_to_tell": 6}, "on_each_pair's_order": {"agree": 358, "disagree": 5, "too_close_to_tell": 43}}, "all methods": {"on_each_member's_sign": {"agree": 22, "disagree": 1, "too_close_to_tell": 6}, "on_each_pair's_order": {"agree": 336, "disagree": 18, "too_close_to_tell": 52}}, "r²SCAN+rVV10 against rev-vdW-DF2": {"on_each_member's_sign": {"agree": 25, "disagree": 0, "too_close_to_tell": 4}, "on_each_pair's_order": {"agree": 367, "disagree": 3, "too_close_to_tell": 36}, "mean_difference": -0.0393, "mean_absolute_difference_as_percent_of_the_mean_size": 16.0, "mean_absolute_difference_in_changes_between_members_as_percent_of_their_mean_size": 14.4}, "optB88-vdW against rev-vdW-DF2": {"on_each_member's_sign": {"agree": 25, "disagree": 0, "too_close_to_tell": 4}, "on_each_pair's_order": {"agree": 372, "disagree": 1, "too_close_to_tell": 33}, "mean_difference": 0.05, "mean_absolute_difference_as_percent_of_the_mean_size": 15.6, "mean_absolute_difference_in_changes_between_members_as_percent_of_their_mean_size": 9.4}, "RPBE against rev-vdW-DF2": {"on_each_member's_sign": {"agree": 25, "disagree": 0, "too_close_to_tell": 4}, "on_each_pair's_order": {"agree": 348, "disagree": 11, "too_close_to_tell": 47}, "mean_difference": -0.00655, "mean_absolute_difference_as_percent_of_the_mean_size": 19.9, "mean_absolute_difference_in_changes_between_members_as_percent_of_their_mean_size": 20.5}}}, {"quantity": "the barrier, as the rise from the reactants to the highest of them, the top and the products, in eV", "methods_and_checks": ["Plane-wave PAW DFT. rev-vdW-DF2 made the structures and vibrations, from starts that learned potentials proposed, and r²SCAN+rVV10, optB88-vdW and RPBE are single points on those structures. optB88-vdW is close kin to rev-vdW-DF2, so their agreement shows little, and RPBE has no dispersion, so it binds large fragments too weakly. A star marks what is adsorbed. Each fragment is alone in its cell on a clean face, where a film that grows is crowded and rough. Energies are electronic, with no zero-point energy unless they say so. Against 15 barriers of small molecules on Ru, Rh, Ir and NiAl, derived from measurements (three are those of functionals that match molecular beams, one of them RPBE), the mean absolute error was 0.41 eV (46% of the mean size) in rev-vdW-DF2, 0.50 (55%) in r²SCAN+rVV10, 0.35 (39%) in optB88-vdW and 0.16 (18%) in RPBE. On average rev-vdW-DF2 put the 7 from the gas 0.56 eV (77%) too low, the 5 splittings on the surface 0.29 eV (31%) too low and the 3 recombinations 0.28 eV (22%) too high. In rev-vdW-DF2, 29 differences between them of over 0.2 eV (0.87 on average) were 58% off, and 86% had the right sign. So rev-vdW-DF2 missed our pass mark (0.2 eV and 25%, with differences under 50% off and 85% right in sign). RPBE met it. Trends between faces are barely tested. No measured case had a halogen, a precursor or a large ligand, or was on Mo or a silicide."], "members": [{"member": "C49-TiSi₂(021)", "rev-vdW-DF2": 0.57, "r²SCAN+rVV10": 0.73, "optB88-vdW": 0.61, "RPBE": 0.63}, {"member": "C54-TiSi₂(111)", "rev-vdW-DF2": 0.76, "r²SCAN+rVV10": 0.88, "optB88-vdW": 0.78, "RPBE": 0.73}, {"member": "CoSi(100)", "rev-vdW-DF2": 0.47, "r²SCAN+rVV10": 0.38, "optB88-vdW": 0.57, "RPBE": 0.62}, {"member": "CoSi₂(110)", "rev-vdW-DF2": 0.61, "r²SCAN+rVV10": 0.67, "optB88-vdW": 0.65, "RPBE": 0.64}, {"member": "CoSi₂(111)", "rev-vdW-DF2": 0.8, "r²SCAN+rVV10": 0.86, "optB88-vdW": 0.81, "RPBE": 0.82}, {"member": "CsCl-type RuSi(110)", "note": "On the lowest proposed path DFT found no saddle, and its products relaxed straight back to the reactants. The path may rise further, so the barrier is a lower bound for it.", "rev-vdW-DF2": 0.71, "r²SCAN+rVV10": 0.75, "optB88-vdW": 0.64, "RPBE": 0.66}, {"member": "HfSi(210)", "rev-vdW-DF2": 0.14, "r²SCAN+rVV10": 0.17, "optB88-vdW": 0.14, "RPBE": 0.11}, {"member": "Ir(111)", "rev-vdW-DF2": 1.07, "r²SCAN+rVV10": 1.08, "optB88-vdW": 1.11, "RPBE": 1.13}, {"member": "IrSi(011)", "rev-vdW-DF2": 0.49, "r²SCAN+rVV10": 0.48, "optB88-vdW": 0.53, "RPBE": 0.48}, {"member": "MnP-type RhSi(011)", "rev-vdW-DF2": 0.38, "r²SCAN+rVV10": 0.43, "optB88-vdW": 0.39, "RPBE": 0.37}, {"member": "Mo(110)", "rev-vdW-DF2": 0.16, "r²SCAN+rVV10": 0.2, "optB88-vdW": 0.14, "RPBE": 0.1}, {"member": "Mo₃Si(110)", "rev-vdW-DF2": 0.47, "r²SCAN+rVV10": 0.53, "optB88-vdW": 0.52, "RPBE": 0.49}, {"member": "Mo₅Si₃(110)", "rev-vdW-DF2": 0.76, "r²SCAN+rVV10": 0.81, "optB88-vdW": 0.78, "RPBE": 0.83}, {"member": "NbSi₂(10-12)", "note": "The top moves an atom of the slab by 0.99 Å, so it doesn't simply lie on the face as that was cut.", "rev-vdW-DF2": 0.3, "r²SCAN+rVV10": 0.38, "optB88-vdW": 0.32, "RPBE": 0.49}, {"member": "NiSi(010)", "rev-vdW-DF2": 0.22, "r²SCAN+rVV10": 0.28, "optB88-vdW": 0.26, "RPBE": 0.28}, {"member": "NiSi(111)", "rev-vdW-DF2": 0.46, "r²SCAN+rVV10": 0.39, "optB88-vdW": 0.52, "RPBE": 0.69}, {"member": "NiSi₂(111)", "rev-vdW-DF2": 0.51, "r²SCAN+rVV10": 0.49, "optB88-vdW": 0.55, "RPBE": 0.56}, {"member": "Pt(111)", "rev-vdW-DF2": 1.54, "r²SCAN+rVV10": 1.49, "optB88-vdW": 1.61, "RPBE": 1.55}, {"member": "PtSi(011)", "rev-vdW-DF2": 0.42, "r²SCAN+rVV10": 0.51, "optB88-vdW": 0.46, "RPBE": 0.77}, {"member": "Ru(0001)", "rev-vdW-DF2": 0.81, "r²SCAN+rVV10": 0.81, "optB88-vdW": 0.84, "RPBE": 0.88}, {"member": "TaSi₂(10-12)", "note": "The top moves an atom of the slab by 1.02 Å, so it doesn't simply lie on the face as that was cut.", "rev-vdW-DF2": 0.22, "r²SCAN+rVV10": 0.3, "optB88-vdW": 0.25, "RPBE": 0.45}, {"member": "Ti₅Si₃(0001)", "note": "SiFCH3* has no spin in r²SCAN+rVV10, which would make the slab a stronger magnet. Its energy includes rev-vdW-DF2's change with spin less the clean slab's, of -0.01 eV. SiFCH3* had the program's warning on its electronic state: unconfirmed state. SiCH3* has no spin in r²SCAN+rVV10, which would make the slab a stronger magnet. Its energy includes rev-vdW-DF2's change with spin less the clean slab's, of -0.01 eV. SiCH3* had the program's warning on its electronic state: unconfirmed state. F* has no spin in r²SCAN+rVV10, which would make the slab a stronger magnet. Its energy includes rev-vdW-DF2's change with spin less the clean slab's, of -0.04 eV. F* had the program's warning on its electronic state: changed order, unconfirmed state. The top has no spin in r²SCAN+rVV10, which would make the slab a stronger magnet. Its energy includes rev-vdW-DF2's change with spin less the clean slab's, of -0.01 eV. The top had the program's warning on its electronic state: unconfirmed state. ", "rev-vdW-DF2": 0.12, "r²SCAN+rVV10": 0.18, "optB88-vdW": 0.13, "RPBE": 0.13}, {"member": "W(110)", "rev-vdW-DF2": 0.06, "r²SCAN+rVV10": 0.08, "optB88-vdW": 0.07, "RPBE": 0.05}, {"member": "ZrSi₂(021)", "rev-vdW-DF2": 0.48, "r²SCAN+rVV10": 0.65, "optB88-vdW": 0.53, "RPBE": 0.6}, {"member": "hexagonal MoSi₂(10-11)", "rev-vdW-DF2": 0.36, "r²SCAN+rVV10": 0.42, "optB88-vdW": 0.46, "RPBE": 0.44}, {"member": "tetragonal MoSi₂(110)", "rev-vdW-DF2": 0.5, "r²SCAN+rVV10": 0.45, "optB88-vdW": 0.51, "RPBE": 0.56}, {"member": "tetragonal MoSi₂(112)", "note": "SiCH3* moves distant atoms of the slab by up to 0.42 Å, so its energy may include a change of the face itself. The minimum just after the top lies 0.20 eV below the products apart, so the way back from there is that much higher.", "rev-vdW-DF2": 0.68, "r²SCAN+rVV10": 0.8, "optB88-vdW": 0.71, "RPBE": 0.69}, {"member": "tetragonal WSi₂(112)", "note": "The top moves distant atoms of the slab by up to 0.43 Å, so its energy may include a change of the face itself. The minimum just after the top lies 0.25 eV below the products apart, so the way back from there is that much higher.", "rev-vdW-DF2": 0.68, "r²SCAN+rVV10": 0.8, "optB88-vdW": 0.71, "RPBE": 0.68}, {"member": "δ-Ni₂Si(100)", "rev-vdW-DF2": 0.8, "r²SCAN+rVV10": 0.94, "optB88-vdW": 0.74, "RPBE": 0.74}], "agreement": {"margin": 0.05, "all methods but RPBE": {"on_each_member's_sign": {"agree": 29, "disagree": 0}, "on_each_pair's_order": {"agree": 335, "disagree": 7, "too_close_to_tell": 64}}, "all methods": {"on_each_member's_sign": {"agree": 28, "disagree": 0, "too_close_to_tell": 1}, "on_each_pair's_order": {"agree": 301, "disagree": 30, "too_close_to_tell": 75}}, "r²SCAN+rVV10 against rev-vdW-DF2": {"on_each_member's_sign": {"agree": 29, "disagree": 0}, "on_each_pair's_order": {"agree": 340, "disagree": 1, "too_close_to_tell": 65}, "mean_difference": 0.0479, "mean_absolute_difference_as_percent_of_the_mean_size": 12.7, "mean_absolute_difference_in_changes_between_members_as_percent_of_their_mean_size": 22.1}, "optB88-vdW against rev-vdW-DF2": {"on_each_member's_sign": {"agree": 29, "disagree": 0}, "on_each_pair's_order": {"agree": 352, "disagree": 0, "too_close_to_tell": 54}, "mean_difference": 0.0272, "mean_absolute_difference_as_percent_of_the_mean_size": 7.0, "mean_absolute_difference_in_changes_between_members_as_percent_of_their_mean_size": 11.4}, "RPBE against rev-vdW-DF2": {"on_each_member's_sign": {"agree": 28, "disagree": 0, "too_close_to_tell": 1}, "on_each_pair's_order": {"agree": 316, "disagree": 12, "too_close_to_tell": 78}, "mean_difference": 0.0559, "mean_absolute_difference_as_percent_of_the_mean_size": 13.8, "mean_absolute_difference_in_changes_between_members_as_percent_of_their_mean_size": 29.9}}}]}